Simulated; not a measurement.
{"series": "Knocking an atom off a bare surface, along the normal (class: metal)", "what_changes": "the material, its face and the atom", "about": "These values are gathered from the members' own records, and the series may have further members that aren't given here. A pair of members is compared in the methods that have both. The methods disagree on it if two put it in opposite orders, each by more than any stated margin, and it's otherwise too close to tell if one is within that margin. Signs are counted likewise. A percentage is null where the mean size is within the margin. Agreement between methods doesn't show that they're right.", "quantities": [{"quantity": "the least kick that takes it off, in eV", "methods_and_checks": [{"for": ["bare Ag(100): Ag from atom 64, with 8 bonds to Ag", "bare Ag(111): Ag from atom 49, with 9 bonds to Ag", "bare Al(100): Al from atom 64, with 8 bonds to Al", "bare Al(110): Al from atom 56, with 7 bonds to Al", "bare Al(111): Al from atom 59, with 9 bonds to Al", "bare Au(100): Au from atom 64, with 8 bonds to Au", "bare Au(111): Au from atom 48, with 9 bonds to Au", "bare Co(0001): Co from atom 48, with 9 bonds to Co", "bare Co(10-10): Co from atom 56, with 8 bonds to Co", "bare Cu(100): Cu from atom 64, with 8 bonds to Cu", "bare Cu(110): Cu from atom 56, with 7 bonds to Cu", "bare Cu(111): Cu from atom 48, with 9 bonds to Cu", "bare Fe(100): Fe from atom 48, with 9 bonds to Fe", "bare Fe(110): Fe from atom 48, with 10 bonds to Fe", "bare Hf(0001): Hf from atom 48, with 9 bonds to Hf", "bare Ir(100): Ir from atom 64, with 8 bonds to Ir", "bare Ir(111): Ir from atom 48, with 9 bonds to Ir", "bare Mo(100): Mo from atom 48, with 9 bonds to Mo", "bare Mo(110): Mo from atom 48, with 10 bonds to Mo", "bare Mo(211): Mo from atom 56, with 8 bonds to Mo", "bare Nb(100): Nb from atom 48, with 9 bonds to Nb", "bare Nb(110): Nb from atom 48, with 10 bonds to Nb", "bare Ni(100): Ni from atom 64, with 8 bonds to Ni", "bare Ni(110): Ni from atom 56, with 7 bonds to Ni", "bare Ni(111): Ni from atom 48, with 9 bonds to Ni", "bare Pd(100): Pd from atom 64, with 8 bonds to Pd", "bare Pd(110): Pd from atom 56, with 7 bonds to Pd", "bare Pd(111): Pd from atom 48, with 9 bonds to Pd", "bare Pt(100): Pt from atom 64, with 8 bonds to Pt", "bare Pt(110): Pt from atom 56, with 7 bonds to Pt", "bare Pt(111): Pt from atom 48, with 9 bonds to Pt", "bare Re(0001): Re from atom 48, with 9 bonds to Re", "bare Rh(100): Rh from atom 64, with 8 bonds to Rh", "bare Rh(111): Rh from atom 48, with 9 bonds to Rh", "bare Ru(0001): Ru from atom 48, with 9 bonds to Ru", "bare Ru(10-10): Ru from atom 56, with 8 bonds to Ru", "bare Ta(100): Ta from atom 48, with 9 bonds to Ta", "bare Ta(110): Ta from atom 48, with 10 bonds to Ta", "bare Ti(0001): Ti from atom 48, with 9 bonds to Ti", "bare Ti(10-10): Ti from atom 56, with 8 bonds to Ti", "bare V(110): V from atom 48, with 10 bonds to V", "bare W(100): W from atom 48, with 9 bonds to W", "bare W(110): W from atom 48, with 10 bonds to W", "bare W(211): W from atom 56, with 8 bonds to W", "bare Zr(0001): Zr from atom 48, with 9 bonds to Zr"], "about": "Molecular dynamics in r²SCAN in VASP, on few k-points, with each threshold found to within 3%. Where surfaces are compared, each has one site, chosen for its few bonds to the host, and beside a foreign atom if any is. It needn't be the easiest site. A group's atoms all get the same velocity, and the threshold for a recoil of just one of them could be quite different. A sample was searched again in other functionals. Three thresholds in r²SCAN were checked against electron-beam damage. A threshold's largest part is the energy to free an atom, which was checked by 24 elements' cohesive energies, without zero-point or spin–orbit terms. In r²SCAN those are a mean of 0.36 eV (6%) off, and the differences between elements 0.51 eV (25%), of which 94% have the right sign. The three thresholds meet the marks that were set beforehand, but those differences miss theirs, of 20%, so a comparison between elemental solids is rough."}, {"for": ["bare NiAl(110): Al from atom 57, with 10 bonds to Al and Ni", "bare NiAl(110): Ni from atom 48, with 10 bonds to Al and Ni", "bare RuAl(110): Al from atom 56, with 10 bonds to Al and Ru", "bare RuAl(110): Ru from atom 48, with 10 bonds to Al and Ru"], "about": "Molecular dynamics in r²SCAN in VASP, on few k-points, with each threshold found to within 3%. Where surfaces are compared, each has one site, chosen for its few bonds to the host, and beside a foreign atom if any is. It needn't be the easiest site. A group's atoms all get the same velocity, and the threshold for a recoil of just one of them could be quite different. A sample was searched again in other functionals. Three thresholds in r²SCAN were checked against electron-beam damage. A threshold's largest part is the energy to free an atom, which was checked by 24 elements' cohesive energies, without zero-point or spin–orbit terms. In r²SCAN those are a mean of 0.36 eV (6%) off, and the differences between elements 0.51 eV (25%), of which 94% have the right sign. The three thresholds meet the marks that were set beforehand, and those differences miss theirs, of 20%. Neither check has a surface of this sort, so it's unchecked."}], "members": [{"member": "bare Ag(100): Ag from atom 64, with 8 bonds to Ag", "r²SCAN": 3.68}, {"member": "bare Ag(111): Ag from atom 49, with 9 bonds to Ag", "r²SCAN": 3.68}, {"member": "bare Al(100): Al from atom 64, with 8 bonds to Al", "r²SCAN": 4.33}, {"member": "bare Al(110): Al from atom 56, with 7 bonds to Al", "r²SCAN": 3.97}, {"member": "bare Al(111): Al from atom 59, with 9 bonds to Al", "r²SCAN": 4.41}, {"member": "bare Au(100): Au from atom 64, with 8 bonds to Au", "r²SCAN": 4.34}, {"member": "bare Au(111): Au from atom 48, with 9 bonds to Au", "r²SCAN": 4.4}, {"member": "bare Co(0001): Co from atom 48, with 9 bonds to Co", "r²SCAN": 6.41}, {"member": "bare Co(10-10): Co from atom 56, with 8 bonds to Co", "note": "Its own record lists doubts.", "r²SCAN": 5.74}, {"member": "bare Cu(100): Cu from atom 64, with 8 bonds to Cu", "note": "Its own record lists doubts.", "r²SCAN": 5.05}, {"member": "bare Cu(110): Cu from atom 56, with 7 bonds to Cu", "r²SCAN": 4.56}, {"member": "bare Cu(111): Cu from atom 48, with 9 bonds to Cu", "note": "Its own record lists doubts.", "r²SCAN": 5.03}, {"member": "bare Fe(100): Fe from atom 48, with 9 bonds to Fe", "r²SCAN": 5.64}, {"member": "bare Fe(110): Fe from atom 48, with 10 bonds to Fe", "r²SCAN": 5.94}, {"member": "bare Hf(0001): Hf from atom 48, with 9 bonds to Hf", "note": "Its own record lists doubts.", "r²SCAN": 8.48}, {"member": "bare Ir(100): Ir from atom 64, with 8 bonds to Ir", "r²SCAN": 8.57}, {"member": "bare Ir(111): Ir from atom 48, with 9 bonds to Ir", "r²SCAN": 9.34}, {"member": "bare Mo(100): Mo from atom 48, with 9 bonds to Mo", "r²SCAN": 6.59}, {"member": "bare Mo(110): Mo from atom 48, with 10 bonds to Mo", "note": "Its own record lists doubts.", "r²SCAN": 7.66}, {"member": "bare Mo(211): Mo from atom 56, with 8 bonds to Mo", "r²SCAN": 7.12}, {"member": "bare Nb(100): Nb from atom 48, with 9 bonds to Nb", "r²SCAN": 7.42}, {"member": "bare Nb(110): Nb from atom 48, with 10 bonds to Nb", "note": "Its own record lists doubts.", "r²SCAN": 8.56}, {"member": "bare Ni(100): Ni from atom 64, with 8 bonds to Ni", "note": "Its own record lists doubts.", "r²SCAN": 5.76}, {"member": "bare Ni(110): Ni from atom 56, with 7 bonds to Ni", "note": "Its own record lists doubts.", "r²SCAN": 5.44}, {"member": "bare Ni(111): Ni from atom 48, with 9 bonds to Ni", "r²SCAN": 6.2}, {"member": "bare NiAl(110): Al from atom 57, with 10 bonds to Al and Ni", "r²SCAN": 6.42}, {"member": "bare NiAl(110): Ni from atom 48, with 10 bonds to Al and Ni", "r²SCAN": 6.06}, {"member": "bare Pd(100): Pd from atom 64, with 8 bonds to Pd", "note": "Its own record lists doubts.", "r²SCAN": 5.23}, {"member": "bare Pd(110): Pd from atom 56, with 7 bonds to Pd", "note": "Its own record lists doubts.", "r²SCAN": 4.89}, {"member": "bare Pd(111): Pd from atom 48, with 9 bonds to Pd", "note": "Its own record lists doubts.", "r²SCAN": 5.49}, {"member": "bare Pt(100): Pt from atom 64, with 8 bonds to Pt", "r²SCAN": 7.11}, {"member": "bare Pt(110): Pt from atom 56, with 7 bonds to Pt", "note": "Its own record lists doubts.", "r²SCAN": 6.79}, {"member": "bare Pt(111): Pt from atom 48, with 9 bonds to Pt", "note": "Its own record lists doubts.", "r²SCAN": 7.47}, {"member": "bare Re(0001): Re from atom 48, with 9 bonds to Re", "r²SCAN": 11.0}, {"member": "bare Rh(100): Rh from atom 64, with 8 bonds to Rh", "r²SCAN": 6.66}, {"member": "bare Rh(111): Rh from atom 48, with 9 bonds to Rh", "r²SCAN": 7.18}, {"member": "bare Ru(0001): Ru from atom 48, with 9 bonds to Ru", "r²SCAN": 8.29, "PBEsol": 9.81, "RPBE": 7.82}, {"member": "bare Ru(10-10): Ru from atom 56, with 8 bonds to Ru", "note": "Its own record lists doubts.", "r²SCAN": 7.97}, {"member": "bare RuAl(110): Al from atom 56, with 10 bonds to Al and Ru", "note": "Its own record lists doubts.", "r²SCAN": 7.42}, {"member": "bare RuAl(110): Ru from atom 48, with 10 bonds to Al and Ru", "r²SCAN": 7.75}, {"member": "bare Ta(100): Ta from atom 48, with 9 bonds to Ta", "note": "Its own record lists doubts.", "r²SCAN": 9.37}, {"member": "bare Ta(110): Ta from atom 48, with 10 bonds to Ta", "note": "Its own record lists doubts.", "r²SCAN": 10.4}, {"member": "bare Ti(0001): Ti from atom 48, with 9 bonds to Ti", "note": "Its own record lists doubts.", "r²SCAN": 6.4}, {"member": "bare Ti(10-10): Ti from atom 56, with 8 bonds to Ti", "note": "The search was stopped unfinished, for want of computing time. A kick of 7.384 eV took the Ti off, as Ti. The threshold may be much lower. Its own record lists doubts."}, {"member": "bare V(110): V from atom 48, with 10 bonds to V", "note": "Its own record lists doubts.", "r²SCAN": 6.1}, {"member": "bare W(100): W from atom 48, with 9 bonds to W", "note": "Its own record lists doubts.", "r²SCAN": 8.55, "PBEsol": 9.88, "RPBE": 8.32}, {"member": "bare W(110): W from atom 48, with 10 bonds to W", "r²SCAN": 10.7}, {"member": "bare W(211): W from atom 56, with 8 bonds to W", "r²SCAN": 10.3}, {"member": "bare Zr(0001): Zr from atom 48, with 9 bonds to Zr", "note": "The search was stopped unfinished, for want of computing time. A kick of 7.79 eV took the Zr off, as Zr. The threshold may be much lower. Its own record lists doubts."}], "agreement": {"margin": 0.3, "all methods": {"on_each_member's_sign": {"agree": 2, "disagree": 0}, "on_each_pair's_order": {"agree": 0, "disagree": 0, "too_close_to_tell": 1}}, "PBEsol against r²SCAN": {"on_each_member's_sign": {"agree": 2, "disagree": 0}, "on_each_pair's_order": {"agree": 0, "disagree": 0, "too_close_to_tell": 1}, "mean_difference": 1.43, "mean_absolute_difference_as_percent_of_the_mean_size": 16.9, "mean_absolute_difference_in_changes_between_members_as_percent_of_their_mean_size": null}, "RPBE against r²SCAN": {"on_each_member's_sign": {"agree": 2, "disagree": 0}, "on_each_pair's_order": {"agree": 0, "disagree": 0, "too_close_to_tell": 1}, "mean_difference": -0.35, "mean_absolute_difference_as_percent_of_the_mean_size": 4.2, "mean_absolute_difference_in_changes_between_members_as_percent_of_their_mean_size": null}}}, {"quantity": "the frozen removal energy, in eV", "methods_and_checks": ["In VASP, on few k-points. The energy to take the kicked atoms far away with every atom frozen, theirs and the slab's, as single points on the r²SCAN structure. The slab and the free atoms are each neutral, and each the lowest that a few starting spins led to. The other methods start from r²SCAN's electronic states, and only rVV10 has long-range dispersion. Nothing relaxes, so it's more than a desorption energy. It can't be measured."], "members": [{"member": "bare Ag(100): Ag from atom 64, with 8 bonds to Ag", "r²SCAN": 3.38, "r²SCAN+rVV10": 3.71, "PBEsol": 3.68, "RPBE": 2.27}, {"member": "bare Ag(111): Ag from atom 49, with 9 bonds to Ag", "r²SCAN": 3.47, "r²SCAN+rVV10": 3.81, "PBEsol": 3.79, "RPBE": 2.31}, {"member": "bare Al(100): Al from atom 64, with 8 bonds to Al", "r²SCAN": 4.2, "r²SCAN+rVV10": 4.36, "PBEsol": 4.42, "RPBE": 3.66}, {"member": "bare Al(110): Al from atom 56, with 7 bonds to Al", "r²SCAN": 3.84, "r²SCAN+rVV10": 4.0, "PBEsol": 4.06, "RPBE": 3.32}, {"member": "bare Al(111): Al from atom 59, with 9 bonds to Al", "r²SCAN": 4.2, "r²SCAN+rVV10": 4.36, "PBEsol": 4.41, "RPBE": 3.64}, {"member": "bare Au(100): Au from atom 64, with 8 bonds to Au", "r²SCAN": 3.95, "r²SCAN+rVV10": 4.35, "PBEsol": 4.4, "RPBE": 2.74}, {"member": "bare Au(111): Au from atom 48, with 9 bonds to Au", "r²SCAN": 4.15, "r²SCAN+rVV10": 4.55, "PBEsol": 4.6, "RPBE": 2.88}, {"member": "bare Co(0001): Co from atom 48, with 9 bonds to Co", "r²SCAN": 5.96, "r²SCAN+rVV10": 6.25, "PBEsol": 7.31, "RPBE": 5.46}, {"member": "bare Co(10-10): Co from atom 56, with 8 bonds to Co", "note": "Its own record lists doubts.", "r²SCAN": 5.45, "r²SCAN+rVV10": 5.72, "PBEsol": 6.87, "RPBE": 5.09}, {"member": "bare Cu(100): Cu from atom 64, with 8 bonds to Cu", "note": "Its own record lists doubts.", "r²SCAN": 4.54, "r²SCAN+rVV10": 4.8, "PBEsol": 4.76, "RPBE": 3.43}, {"member": "bare Cu(110): Cu from atom 56, with 7 bonds to Cu", "r²SCAN": 4.24, "r²SCAN+rVV10": 4.48, "PBEsol": 4.43, "RPBE": 3.17}, {"member": "bare Cu(111): Cu from atom 48, with 9 bonds to Cu", "note": "Its own record lists doubts.", "r²SCAN": 4.69, "r²SCAN+rVV10": 4.95, "PBEsol": 4.92, "RPBE": 3.53}, {"member": "bare Fe(100): Fe from atom 48, with 9 bonds to Fe", "r²SCAN": 5.42, "r²SCAN+rVV10": 5.7, "PBEsol": 6.18, "RPBE": 4.69}, {"member": "bare Fe(110): Fe from atom 48, with 10 bonds to Fe", "r²SCAN": 5.54, "r²SCAN+rVV10": 5.82, "PBEsol": 6.83, "RPBE": 5.13}, {"member": "bare Hf(0001): Hf from atom 48, with 9 bonds to Hf", "note": "Its own record lists doubts.", "r²SCAN": 7.79, "r²SCAN+rVV10": 8.11, "PBEsol": 8.39, "RPBE": 7.01}, {"member": "bare Ir(100): Ir from atom 64, with 8 bonds to Ir", "r²SCAN": 7.97, "r²SCAN+rVV10": 8.44, "PBEsol": 9.45, "RPBE": 7.18}, {"member": "bare Ir(111): Ir from atom 48, with 9 bonds to Ir", "r²SCAN": 8.94, "r²SCAN+rVV10": 9.4, "PBEsol": 10.39, "RPBE": 8.05}, {"member": "bare Mo(100): Mo from atom 48, with 9 bonds to Mo", "r²SCAN": 6.38, "r²SCAN+rVV10": 6.76, "PBEsol": 7.97, "RPBE": 6.24}, {"member": "bare Mo(110): Mo from atom 48, with 10 bonds to Mo", "note": "Its own record lists doubts.", "r²SCAN": 7.36, "r²SCAN+rVV10": 7.75, "PBEsol": 8.95, "RPBE": 7.08}, {"member": "bare Mo(211): Mo from atom 56, with 8 bonds to Mo", "r²SCAN": 6.85, "r²SCAN+rVV10": 7.21, "PBEsol": 8.38, "RPBE": 6.62}, {"member": "bare Nb(100): Nb from atom 48, with 9 bonds to Nb", "r²SCAN": 6.94, "r²SCAN+rVV10": 7.34, "PBEsol": 8.36, "RPBE": 6.83}, {"member": "bare Nb(110): Nb from atom 48, with 10 bonds to Nb", "note": "Its own record lists doubts.", "r²SCAN": 8.05, "r²SCAN+rVV10": 8.43, "PBEsol": 9.52, "RPBE": 7.84}, {"member": "bare Ni(100): Ni from atom 64, with 8 bonds to Ni", "note": "Its own record lists doubts.", "r²SCAN": 5.19, "r²SCAN+rVV10": 5.46, "PBEsol": 6.21, "RPBE": 4.58}, {"member": "bare Ni(110): Ni from atom 56, with 7 bonds to Ni", "note": "Its own record lists doubts.", "r²SCAN": 5.14, "r²SCAN+rVV10": 5.42, "PBEsol": 6.0, "RPBE": 4.43}, {"member": "bare Ni(111): Ni from atom 48, with 9 bonds to Ni", "r²SCAN": 5.91, "r²SCAN+rVV10": 6.18, "PBEsol": 6.76, "RPBE": 5.06}, {"member": "bare NiAl(110): Al from atom 57, with 10 bonds to Al and Ni", "r²SCAN": 6.27, "r²SCAN+rVV10": 6.47, "PBEsol": 6.45, "RPBE": 5.31}, {"member": "bare NiAl(110): Ni from atom 48, with 10 bonds to Al and Ni", "r²SCAN": 5.96, "r²SCAN+rVV10": 6.17, "PBEsol": 6.77, "RPBE": 5.38}, {"member": "bare Pd(100): Pd from atom 64, with 8 bonds to Pd", "note": "Its own record lists doubts.", "r²SCAN": 4.87, "r²SCAN+rVV10": 5.25, "PBEsol": 5.29, "RPBE": 3.6}, {"member": "bare Pd(110): Pd from atom 56, with 7 bonds to Pd", "note": "Its own record lists doubts.", "r²SCAN": 4.57, "r²SCAN+rVV10": 4.93, "PBEsol": 4.92, "RPBE": 3.3}, {"member": "bare Pd(111): Pd from atom 48, with 9 bonds to Pd", "note": "Its own record lists doubts.", "r²SCAN": 5.22, "r²SCAN+rVV10": 5.61, "PBEsol": 5.69, "RPBE": 3.88}, {"member": "bare Pt(100): Pt from atom 64, with 8 bonds to Pt", "r²SCAN": 6.57, "r²SCAN+rVV10": 6.99, "PBEsol": 7.46, "RPBE": 5.47}, {"member": "bare Pt(110): Pt from atom 56, with 7 bonds to Pt", "note": "Its own record lists doubts.", "r²SCAN": 6.08, "r²SCAN+rVV10": 6.49, "PBEsol": 6.95, "RPBE": 5.02}, {"member": "bare Pt(111): Pt from atom 48, with 9 bonds to Pt", "note": "Its own record lists doubts.", "r²SCAN": 7.06, "r²SCAN+rVV10": 7.49, "PBEsol": 7.94, "RPBE": 5.87}, {"member": "bare Re(0001): Re from atom 48, with 9 bonds to Re", "r²SCAN": 10.41, "r²SCAN+rVV10": 10.85, "PBEsol": 11.77, "RPBE": 9.57}, {"member": "bare Rh(100): Rh from atom 64, with 8 bonds to Rh", "r²SCAN": 6.19, "r²SCAN+rVV10": 6.59, "PBEsol": 7.6, "RPBE": 5.53}, {"member": "bare Rh(111): Rh from atom 48, with 9 bonds to Rh", "r²SCAN": 6.88, "r²SCAN+rVV10": 7.29, "PBEsol": 8.3, "RPBE": 6.13}, {"member": "bare Ru(0001): Ru from atom 48, with 9 bonds to Ru", "r²SCAN": 8.07, "r²SCAN+rVV10": 8.48, "PBEsol": 9.72, "RPBE": 7.48}, {"member": "bare Ru(10-10): Ru from atom 56, with 8 bonds to Ru", "note": "Its own record lists doubts.", "r²SCAN": 7.68, "r²SCAN+rVV10": 8.08, "PBEsol": 9.28, "RPBE": 7.13}, {"member": "bare RuAl(110): Al from atom 56, with 10 bonds to Al and Ru", "note": "Its own record lists doubts.", "r²SCAN": 7.14, "r²SCAN+rVV10": 7.36, "PBEsol": 7.46, "RPBE": 6.28}, {"member": "bare RuAl(110): Ru from atom 48, with 10 bonds to Al and Ru", "r²SCAN": 7.27, "r²SCAN+rVV10": 7.58, "PBEsol": 8.58, "RPBE": 6.83}, {"member": "bare Ta(100): Ta from atom 48, with 9 bonds to Ta", "note": "Its own record lists doubts.", "r²SCAN": 8.95, "r²SCAN+rVV10": 9.34, "PBEsol": 9.96, "RPBE": 8.28}, {"member": "bare Ta(110): Ta from atom 48, with 10 bonds to Ta", "note": "Its own record lists doubts.", "r²SCAN": 9.81, "r²SCAN+rVV10": 10.2, "PBEsol": 10.95, "RPBE": 9.13}, {"member": "bare Ti(0001): Ti from atom 48, with 9 bonds to Ti", "note": "Its own record lists doubts.", "r²SCAN": 5.96, "r²SCAN+rVV10": 6.22, "PBEsol": 6.88, "RPBE": 5.67}, {"member": "bare Ti(10-10): Ti from atom 56, with 8 bonds to Ti", "note": "Its own record lists doubts.", "r²SCAN": 5.06, "r²SCAN+rVV10": 5.31, "PBEsol": 6.48, "RPBE": 5.28}, {"member": "bare V(110): V from atom 48, with 10 bonds to V", "note": "Its own record lists doubts.", "r²SCAN": 5.93, "r²SCAN+rVV10": 6.23, "PBEsol": 7.57, "RPBE": 6.07}, {"member": "bare W(100): W from atom 48, with 9 bonds to W", "note": "Its own record lists doubts.", "r²SCAN": 7.83, "r²SCAN+rVV10": 8.21, "PBEsol": 9.19, "RPBE": 7.39}, {"member": "bare W(110): W from atom 48, with 10 bonds to W", "r²SCAN": 10.13, "r²SCAN+rVV10": 10.52, "PBEsol": 11.37, "RPBE": 9.48}, {"member": "bare W(211): W from atom 56, with 8 bonds to W", "r²SCAN": 9.61, "r²SCAN+rVV10": 9.97, "PBEsol": 10.81, "RPBE": 9.02}, {"member": "bare Zr(0001): Zr from atom 48, with 9 bonds to Zr", "note": "Its own record lists doubts.", "r²SCAN": 6.89, "r²SCAN+rVV10": 7.18, "PBEsol": 8.09, "RPBE": 6.65}], "agreement": {"margin": 0.1, "all methods": {"on_each_member's_sign": {"agree": 49, "disagree": 0}, "on_each_pair's_order": {"agree": 1046, "disagree": 68, "too_close_to_tell": 62}}, "r²SCAN+rVV10 against r²SCAN": {"on_each_member's_sign": {"agree": 49, "disagree": 0}, "on_each_pair's_order": {"agree": 1127, "disagree": 0, "too_close_to_tell": 49}, "mean_difference": 0.331, "mean_absolute_difference_as_percent_of_the_mean_size": 5.2, "mean_absolute_difference_in_changes_between_members_as_percent_of_their_mean_size": 4.6}, "PBEsol against r²SCAN": {"on_each_member's_sign": {"agree": 49, "disagree": 0}, "on_each_pair's_order": {"agree": 1087, "disagree": 31, "too_close_to_tell": 58}, "mean_difference": 0.95, "mean_absolute_difference_as_percent_of_the_mean_size": 15.0, "mean_absolute_difference_in_changes_between_members_as_percent_of_their_mean_size": 28.2}, "RPBE against r²SCAN": {"on_each_member's_sign": {"agree": 49, "disagree": 0}, "on_each_pair's_order": {"agree": 1072, "disagree": 41, "too_close_to_tell": 63}, "mean_difference": -0.693, "mean_absolute_difference_as_percent_of_the_mean_size": 11.2, "mean_absolute_difference_in_changes_between_members_as_percent_of_their_mean_size": 21.4}}}]}